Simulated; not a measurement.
{"material": "amorphous Sb₁₁Te₅₀Se₃₉", "nominal_atomic_percent": {"Sb": 11.0, "Se": 39.0, "Te": 50.0}, "how_its_cells_were_made": "A learned potential (a NEP) cooled 6 melts of about 100 atoms (starting temperature 1200 K) at 0.7 K/ps, under 0.3 GPa, and another, PET-MAD, annealed them. VASP, in r²SCAN+rVV10 without spin, then relaxed each glass's atoms and volume at 0 K. The melts were cooled under a load, which was chosen to bring six trial glasses near their measured densities. So fast a quench leaves more disorder than a real glass has, and the composition may really crystallise or unmix.", "cell": "Number 3 of 6. One cell's values scatter about the glass's.", "atoms_in_the_cell": {"Sb": 10, "Se": 38, "Te": 49}, "structure": {"method": "A learned potential's quench, last relaxed in r²SCAN+rVV10 by our DFT code.", "cubic_cell_side_angstrom": 14.769, "positions_angstrom": {"Sb": [[6.26, 2.41, 7.75], [13.3, 10.76, 12.27], [6.74, 10.31, 3.1], [3.83, 14.46, 6.28], [2.64, 8.76, 3.42], [12.46, 14.21, 11.23], [9.7, 9.55, 5.29], [12.99, 5.91, 9.81], [9.45, 0.44, 2.61], [8.66, 6.99, 8.3]], "Se": [[2.95, 1.52, 3.33], [11.45, 7.23, 8.13], [2.22, 10.4, 11.84], [6.67, 0.42, 6.02], [3.9, 11.01, 4.16], [3.53, 5.31, 14.25], [9.45, 9.9, 8.35], [5.18, 12.56, 7.6], [11.5, 11.85, 10.72], [13.17, 0.21, 8.82], [2.57, 1.1, 11.29], [12.66, 12.11, 14.41], [7.51, 10.85, 9.24], [13.78, 2.62, 11.36], [13.16, 4.04, 8.01], [9.48, 13.26, 4.35], [1.55, 8.37, 6.03], [12.0, 0.12, 1.85], [0.67, 10.68, 2.94], [6.82, 5.95, 13.1], [8.33, 5.01, 1.84], [0.37, 4.91, 4.77], [7.27, 12.71, 1.99], [0.71, 7.74, 14.4], [7.36, 10.65, 5.58], [9.04, 9.03, 2.72], [11.47, 13.82, 5.51], [6.4, 4.25, 5.85], [9.01, 4.3, 8.44], [9.99, 2.33, 14.35], [0.02, 13.38, 11.91], [4.02, 1.97, 14.62], [9.75, 2.41, 4.35], [9.01, 7.03, 5.7], [11.71, 8.61, 12.72], [3.69, 1.91, 7.62], [3.55, 9.77, 0.87], [5.69, 11.45, 12.81]], "Te": [[8.7, 11.25, 14.09], [14.07, 9.11, 9.02], [3.94, 10.53, 6.76], [7.55, 1.68, 14.02], [0.59, 11.95, 6.23], [3.69, 3.35, 12.41], [8.39, 13.8, 10.97], [4.15, 14.37, 13.34], [2.67, 7.2, 12.85], [10.92, 5.36, 11.83], [4.09, 4.84, 3.51], [5.28, 7.3, 4.11], [13.48, 6.13, 13.56], [1.88, 5.1, 10.53], [10.88, 10.75, 0.93], [12.94, 13.17, 3.48], [12.72, 4.15, 2.17], [5.7, 8.54, 0.59], [13.06, 11.28, 7.54], [1.97, 9.37, 9.54], [14.58, 3.49, 13.58], [11.02, 1.62, 8.5], [13.62, 9.27, 1.91], [11.55, 5.22, 6.27], [5.92, 8.83, 12.43], [10.58, 2.56, 11.84], [2.24, 13.06, 0.24], [0.3, 0.07, 14.31], [12.8, 7.92, 4.21], [11.14, 6.34, 2.71], [1.62, 5.41, 2.48], [1.11, 2.59, 9.66], [6.47, 1.69, 3.63], [5.88, 0.11, 10.64], [8.73, 6.76, 14.47], [6.42, 3.6, 1.04], [5.71, 6.32, 7.27], [9.19, 14.32, 8.36], [0.72, 1.68, 2.08], [5.17, 14.33, 2.44], [7.84, 4.3, 10.76], [12.25, 2.73, 4.54], [5.63, 9.14, 9.29], [1.56, 13.81, 8.08], [1.91, 5.9, 6.47], [5.27, 4.97, 9.78], [4.03, 12.32, 11.06], [9.15, 9.05, 12.34], [0.66, 14.54, 4.11]]}}, "density": {"method": "The volume that VASP's r²SCAN+rVV10 gave after the learned potential's quench.", "known_error": "It was about 4% under the measured density in 32 chalcogenide glasses and films.", "g_per_cm3": 5.4}, "thermal_conductivity": {"method": "Calculated by the harmonic theory of Allen and Feldman, in r²SCAN+rVV10 without spin, by our plane-wave PAW DFT code. That relaxed the cell's atoms again at its volume, to 0.003 eV/Å, and found its force constants by perturbation theory, at 300 eV and Γ. They were interpolated to 4×4×4 wavevectors. The long-ranged forces of the Born charges are left out in this cell, where the filled and empty levels at that k-point, which may be a defect's, lie within 0.5 eV, and the levels there are smeared by 0.05 eV. A mode's diffusivity sums its couplings to the others by the heat flux, and we gave that sum's delta function a Gaussian's standard deviation of 0.29 meV, which is four spacings of the lower half of the modes. The modes have Bose–Einstein statistics, and the structure is frozen at every temperature. Anharmonicity, the long free paths of sound waves, any electrons' heat and a film's interfaces are left out.", "known_error": "It usually reads low, and it failed its check on changes. For about 35 chalcogenide glasses and films at room temperature, it gave a median of about 0.75 of the measured value, and 0.6 to 1.15 for eight in ten. Most bulk selenides read about 0.7, as did Ge₂Sb₂Te₅, the best-measured film, while one laboratory's films and two Te-rich glasses mostly read high. It followed the changes among bulk Ge–Ga–Se glasses, but among like tellurides it did worse than assuming none. Other temperatures are unchecked, and many such glasses soften or crystallise below 600 K.", "at_300_k_w_per_m_k": 0.139, "along_x_y_and_z_at_300_k_w_per_m_k": [0.16, 0.136, 0.12], "by_temperature_w_per_m_k": {"100 K": 0.131, "150 K": 0.136, "200 K": 0.137, "250 K": 0.138, "300 K": 0.139, "400 K": 0.139, "500 K": 0.139, "600 K": 0.14}}, "run_times": ["r²SCAN+rVV10 relaxation, perturbation theory and Allen–Feldman sums in our DFT code (97 atoms): 1,271 s on 16 vCPUs (AMD EPYC)."]}